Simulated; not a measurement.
{"formula": "LiCaCrF6", "space_group": "P-31c", "property": "Bader charges", "method": {"name": "r²SCAN+U (U = 1 eV on Cr), with Bader's analysis of the density", "program": "our DFT code", "known_error": "In our tests on over 100 crystals, our DFT code's and VASP's mean charges of an element differed by 0.01 e in the median, and by about 0.3 e at most, in perchlorates, where our DFT code's match a calculation with all the electrons."}, "notes": ["A Bader charge is not an oxidation state: in a salt it's usually smaller, and in an alloy it also counts how the atoms share the space.", "Our own script averages the atoms' charges, and gives any maximum of the density on a bond between two like atoms of a non-metal or metalloid to those atoms.", "The remaining notes are on the crystal's structure and ground state.", "In our tests on five chlorides and bromides, the gap in r²SCAN with a U was up to 1.5 eV too narrow. We have tested no fluoride, whose gap may be several eV too narrow.", "r²SCAN+U can choose the wrong magnetic order, or give one to a crystal that really has none."], "caution": "The crystal's structure or ground state is in some doubt; see the notes after the results.", "structure": {"cell": {"a": 5.085, "c": 9.791}, "sites": [["Li", "2c", "1/3", "2/3", 0.25], ["Ca", "2b", 0, 0, 0], ["Cr", "2d", "2/3", "1/3", 0.25], ["F", "12i", 0.0147, 0.3633, 0.6404]], "relaxed_in": "r²SCAN+U (U = 1 eV on Cr)", "starting_structure": "a calculated one from the Materials Project"}, "values": {"mean_charges_e": {"Li": 0.92, "Ca": 1.72, "Cr": 2.06, "F": -0.78}, "mean_basin_volumes_Å3": {"Li": 2.9, "Ca": 12.0, "Cr": 7.4, "F": 14.6}}, "ground_state": {"method": "r²SCAN+U", "program": "our DFT code", "energy_above_hull_meV_per_atom": 0, "magnetic_order": "ferromagnetic", "kind_of_order_is_decided_in_this_method": false}, "notes_on_the_results": {"notes": ["The remaining notes are on the crystal's structure and ground state.", "The magnetic order is undecided, since the lowest states are too close to rank with confidence.", "The gap depends on the order: in r²SCAN+U and on the same k-points, another state, with opposed spins and no net moment, has a gap that is 0.06 eV wider."]}, "run_times": {"this_property": ["Our DFT code, r²SCAN+U single point with Bader charges (18 atoms, 256 k-points, spin-polarised): 17 s on 16 vCPUs (AMD EPYC)."]}}